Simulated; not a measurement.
{"formula": "VMn2Pd5", "space_group": "Pbam", "property": "Bader charges", "method": {"name": "r²SCAN, with Bader's analysis of the density", "program": "our DFT code", "known_error": "In our tests on over 100 crystals, our DFT code's and VASP's mean charges of an element differed by 0.01 e in the median, and by about 0.3 e at most, in perchlorates, where our DFT code's match a calculation with all the electrons."}, "notes": ["Sites are numbered by element in the order of the structure's list, and are given only where an element's atoms differ by 0.05 e or more.", "A Bader charge is not an oxidation state: in a salt it's usually smaller, and in an alloy it also counts how the atoms share the space.", "Our own script averages the atoms' charges, and gives any maximum of the density on a bond between two like atoms of a non-metal or metalloid to those atoms.", "Electrons between the atoms, as in an electride, count as an atom's unless the density has a maximum there.", "The remaining notes are on the crystal's structure and ground state.", "r²SCAN can give a metal moments that are too large, or that the real one lacks, and can choose the wrong order."], "values": {"mean_charges_e": {"V": 1.08, "Mn": 0.84, "Pd": -0.55}, "charges_of_unlike_sites_e": {"Pd1": -0.58, "Pd2": -0.49, "Pd3": -0.6}, "mean_basin_volumes_Å3": {"V": 10.8, "Mn": 11.2, "Pd": 17.0}}, "structure": {"cell": {"a": 5.481, "b": 10.958, "c": 3.929}, "sites": [["V", "2a", 0, 0, 0], ["Mn", "4h", 0.2258, 0.3696, 0.5], ["Pd", "2c", 0, 0.5, 0], ["Pd", "4g", 0.0266, 0.7551, 0], ["Pd", "4h", 0.2271, 0.1173, 0.5]], "relaxed_in": "r²SCAN", "starting_structure": "a calculated one from the Alexandria database"}, "ground_state": {"method": "r²SCAN", "program": "our DFT code", "energy_above_hull_meV_per_atom": 30, "magnetic_order": "ferrimagnetic"}, "run_times": {"this_property": ["Our DFT code, r²SCAN single point with Bader charges (16 atoms, 378 k-points, spin-polarised): 71 s on 16 vCPUs (AMD EPYC)."]}}